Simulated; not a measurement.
{"formula": "VAsO4", "space_group": "P2_1/c", "property": "effective masses", "method": {"name": "r²SCAN without spin–orbit coupling or phonons, as the bare bands' conductivity masses, averaged over each edge's carriers at 300 K", "program": "The DFT code and BoltzTraP2 26.3.1"}, "notes": ["A carrier's mass is the harmonic mean over directions.", "The distance to the next band is the least at one k-point, among the states within 0.1 eV of the edge.", "A density-of-states mass is that of one band with both spins which would hold as many carriers.", "The moments are held in their order, which a real crystal may have lost at 300 K. Another order, even of nearly the same energy, can halve or double a heavy mass.", "Coordinates of k are in the reciprocal axes of the conventional cell.", "The remaining notes are on the crystal's structure and ground state.", "r²SCAN can choose the wrong magnetic order, or give one to a crystal that really has none."], "caution": "Some of these results are doubtful; see the notes after them.", "values": {"electron_mass_mₑ": 21, "electron_masses_by_direction_mₑ": {"at 6° from c": 17, "along b": 19, "at 6° from the normal to the bc plane": 30}, "electron_density_of_states_mass_mₑ": 11, "effective_density_of_conduction_states_at_300_K_per_cm3": 9.7e+20, "conduction_bottom_at": "near k = (0.34, 0, −0.64)", "distance_to_the_next_conduction_band_of_its_spin_eV": 0.0, "distance_to_the_conduction_bottom_of_the_other_spin_eV": 1.05, "hole_mass_mₑ": 8.1, "hole_masses_by_direction_mₑ": {"at 2° from [101]": 4.3, "at 11° from [10−1]": 13, "along b": 17}, "hole_density_of_states_mass_mₑ": 7.5, "effective_density_of_valence_states_at_300_K_per_cm3": 5.1e+20, "valence_top_at": "Γ", "distance_to_the_next_valence_band_of_its_spin_eV": 0.0, "distance_to_the_valence_top_of_the_other_spin_eV": 2.3}, "structure": {"cell": {"a": 6.412, "b": 5.961, "c": 7.916, "beta": 113.13}, "sites": [["V", "4e", 0.1331, 0.1082, 0.2118], ["As", "4e", 0.294, 0.6013, 0.1441], ["O", "4e", 0.1134, 0.6705, 0.5701], ["O", "4e", 0.1459, 0.0534, 0.7441], ["O", "4e", 0.2879, 0.4871, 0.9496], ["O", "4e", 0.449, 0.1691, 0.2068]], "relaxed_in": "r²SCAN", "starting_structure": "a calculated one from the Materials Project"}, "ground_state": {"method": "r²SCAN", "program": "dft", "energy_above_hull_meV_per_atom": 164, "magnetic_order": "ferromagnetic"}, "notes_on_the_results": {"notes": ["The gap of these bands, 0.87 eV, is well under HSE06's, 2.99, but HSE06 can overstate the gaps of such compounds, so either may be the nearer.", "The remaining notes are on the crystal's structure and ground state.", "Another structure of this formula, one built by analogy with a form of VPO₄, in space group Cmcm, lies 90 meV per atom below the crystal.", "Without a U, the gap in r²SCAN of a compound with moments on an open d shell can be several times too narrow."], "on_the_method": {"known_error": "We have no test on magnets or on bands as narrow as its electrons' and holes', whose masses depend strongly on the functional, and whose real carriers often hop as small polarons."}}, "run_times": {"this_property": ["r²SCAN single point with band energies, 6 runs (24 atoms, 160 k-points, spin-polarised): from 42 s (bands at 79 k-points) to 2.5 min (bands at 320 k-points) on 16 vCPUs (Intel Xeon), summing to 8.8 min.", "BoltzTraP2, band interpolation and Boltzmann transport (24 atoms, 10 bands, 399 irreducible k-points): 5 s on 4 vCPUs (AMD EPYC).", "Together these used 2.4 vCPU-hours."]}}